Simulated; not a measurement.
{"formula": "Pd5InBi", "space_group": "P4/mmm", "property": "electric field gradients and quadrupole couplings", "method": {"name": "r²SCAN", "program": "our DFT code", "known_error": "In our tests on 74 crystals, 83 quadrupole couplings of various elements lay typically 10% from the measured ones, and within 25% four times in five, though small ones can be far off."}, "notes": ["The gradients are for atoms at rest. Vzz is the tensor's principal value of largest size. A coupling is the size of eQVzz/h, for the isotope's tabulated quadrupole moment Q (Stone, IAEA, INDC(NDS)-0833, 2021, and for Bi arXiv:2503.19488). A site's number counts its element's sites in the structure's order. The gradients are calculated with harder PAW data than usual, which can change the gradients at elements other than Bi by about a tenth.", "Spin–orbit coupling is left out, which can move the gradients at and beside In and Bi. In our tests it moved some heavy elements' by next to nothing, and Bi's in Bi₂Se₃ by over half."], "caution": "Some of these results are doubtful; see the notes after them.", "structure": {"cell": {"a": 4.044, "c": 7.67}, "sites": [["Pd", "1a", 0, 0, 0], ["Pd", "4i", 0, 0.5, 0.2549], ["In", "1c", 0.5, 0.5, 0], ["Bi", "1b", 0, 0, 0.5]], "relaxed_in": "r²SCAN", "starting_structure": "a calculated one from the Alexandria database"}, "values": {"sites": {"Pd1": {"Vzz_1e21_V_per_m2": -4.88, "asymmetry": 0.0, "isotope": "105Pd", "quadrupole_coupling_size_MHz": 77.9, "highest_NQR_line_MHz": 23.4}, "Pd2": {"Vzz_1e21_V_per_m2": 5.1, "asymmetry": 0.34, "isotope": "105Pd", "quadrupole_coupling_size_MHz": 81.4, "highest_NQR_line_MHz": 23.9}, "In": {"Vzz_1e21_V_per_m2": -1.25, "asymmetry": 0.0, "isotope": "115In", "quadrupole_coupling_size_MHz": 23.3, "highest_NQR_line_MHz": 3.88}, "Bi": {"Vzz_1e21_V_per_m2": -23.3, "asymmetry": 0.0, "Vzz_axis": "along c", "isotope": "209Bi", "quadrupole_coupling_size_MHz": 237, "highest_NQR_line_MHz": 39.5}}}, "ground_state": {"method": "r²SCAN", "program": "our DFT code", "energy_above_hull_meV_per_atom": 14, "magnetic_order": "none"}, "notes_on_the_results": {"notes": ["By Löwdin's projections, Bi's p orbital along the axis of Vzz holds 1.15 electrons, and the two across it 1.05 each on average. These counts move charge from anions to cations, so they compare only between sites with like neighbours, and to about 0.03 electron. In our tests an imbalance of under 0.2 electron followed the gradient poorly.", "The gradient at Pd1 and Pd2 is what is left of large parts that cancel. In our repeats of gradients over 0.3 × 10²¹ V/m² that passed our other checks, our DFT code's and VASP's sizes differed by over a quarter at 3 of 36 sites of Pd and 12 of 55 of Pt.", "At Pd1, Pd2 and In, a coarser mesh of k-points may change the gradient by up to a quarter, or by 0.04 × 10²¹ V/m² where it is small."]}, "run_times": {"this_property": ["Our DFT code, r²SCAN single point with electric field gradients (7 atoms, 3,150 k-points, 800 eV cutoff): 31 s on 16 vCPUs (AMD EPYC).", "Our DFT code, r²SCAN single point with electric field gradients (7 atoms, 1,452 k-points, 800 eV cutoff): 59 s on 4 vCPUs (AMD EPYC).", "Our DFT code, r²SCAN single point (7 atoms, 720 k-points): 21 s on 4 vCPUs (AMD EPYC).", "Together these used 14 vCPU-minutes."]}}